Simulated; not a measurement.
{"formula": "BaAg2O4", "space_group": "I4_1/a", "property": "elastic stiffness", "method": {"name": "r²SCAN, from the stresses under strains of about 1% with the atoms relaxed, at 0 K", "program": "dft", "known_error": "In our tests of r²SCAN on semiconductors and insulators without moments, the bulk modulus was typically 6% from the measured one (167 crystals), and the shear modulus 4%, mostly too high (57)."}, "notes": ["The constants are the independent ones, in Voigt's notation, with x along a and y in the plane of a and b.", "The first three moduli are a polycrystal's, as Hill's means of Reuss's and Voigt's bounds, and they give the sound speeds and the Debye temperature. The hydrostatic bulk modulus is a single crystal's, in the limit of zero pressure. The minimum conductivity is Cahill's estimate of what vibrations alone would carry in the same solid fully disordered, at high temperature, and isn't the crystal's.", "An elastically stable crystal can still have unstable vibrations.", "The remaining notes are on the crystal's structure and ground state.", "In our tests on oxides and fluorides of Cu or Ag that is beyond divalent, the gap in r²SCAN was typically 45 to 65% narrower than HSE06's, which may itself be too wide."], "structure": {"origin_choice": 2, "cell": {"a": 6.41, "c": 10.29}, "sites": [["Ag", "8c", 0, 0, 0], ["Ba", "4b", 0, 0.25, 0.625], ["O", "16f", 0.1413, 0.0159, 0.8267]], "relaxed_in": "r²SCAN", "starting_structure": "a calculated one from the Open Quantum Materials Database"}, "values": {"bulk_modulus_GPa": 96.7, "shear_modulus_GPa": 30.7, "young_modulus_GPa": 83.2, "poisson_ratio": 0.36, "elastically_stable": true, "elastic_constants_GPa": {"C11": 120, "C12": 61.9, "C13": 81.4, "C33": 239, "C44": 32.3, "C66": 24.5, "C16": 14.3}, "density_g_per_cm3": 6.55, "hydrostatic_bulk_modulus_GPa": 90.3, "bulk_modulus_bounds_GPa": [90.3, 103], "shear_modulus_bounds_GPa": [26.6, 34.7], "universal_anisotropy_index": 1.7, "bulk_over_shear_modulus": 3.15, "young_moduli_along_x_y_z_GPa": [62.1, 62.1, 166], "linear_compressibilities_along_x_y_z_per_TPa": [5.22, 5.22, 0.63], "longitudinal_sound_speed_km_per_s": 4.58, "transverse_sound_speed_km_per_s": 2.16, "mean_sound_speed_km_per_s": 2.43, "debye_temperature_K": 293, "minimum_lattice_thermal_conductivity_W_per_m_K": 0.81}, "ground_state": {"method": "r²SCAN", "program": "dft", "energy_above_hull_meV_per_atom": 0, "magnetic_order": "none"}, "run_times": {"this_property": ["r²SCAN relaxation in a fixed cell for the elastic constants, 5 runs (14 atoms, 5×5×5 k-mesh): from 6 s (1 step) to 28 s (4 steps) on 16 vCPUs (AMD EPYC), summing to 89 s."]}}